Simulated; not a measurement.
{"formula": "Ga3AsSe3", "space_group": "Cm", "property": "second-order optical susceptibility", "method": {"name": "r²SCAN perturbation theory to third order, for the electrons at low frequency with the ions held, on the structure from r²SCAN+rVV10", "program": "The DFT code, with our own scripts for the figures over directions", "known_error": "In our tests on CdTe, ZnGeP₂, GaAs and ZnO, whose gaps in r²SCAN are under 1.5 eV, the largest entries were 1.2, 1.2, 1.35 and 3.2 times those measured with infrared light (ZnO's by Zu et al., arXiv:2304.14532), and a smaller entry was far rougher."}, "notes": ["The response has local fields but no excitons, and keeps r²SCAN's own gap, which is about 0.8 eV on its k-mesh, though a mesh can miss the band edges.", "d is half of χ⁽²⁾, in Voigt's notation with x along a, y along b and z normal to both. Symmetry, and Kleinman's at low frequency, gives the entries that aren't listed, and all change sign in the inverted crystal.", "A powder's d is Kurtz and Perry's root mean square over orientations, which ignores phase matching. The largest d is a size, without its sign."], "caution": "The crystal's structure or ground state is in some doubt; see the notes after the results.", "structure": {"cell": {"a": 12.975, "b": 3.88, "c": 6.787, "beta": 99.2}, "sites": [["Ga", "2a", 0, 0, 0], ["Ga", "2a", 0.2313, 0, 0.7664], ["Ga", "2a", 0.4937, 0, 0.5056], ["As", "2a", 0.4231, 0, 0.8157], ["Se", "2a", 0.1821, 0, 0.0816], ["Se", "2a", 0.6821, 0, 0.5427], ["Se", "2a", 0.9213, 0, 0.3095]], "relaxed_in": "r²SCAN+rVV10", "starting_structure": "a calculated one, made by putting other elements into a structure from the Materials Project or the Crystallography Open Database and relaxing it with the learned potential PET-OMat"}, "values": {"powder_d_pm_per_V": 43.7, "largest_d_with_pump_and_harmonic_polarised_alike_pm_per_V": 67.3, "light_polarised_for_that_d": "at θ = 55° from z and φ = 74° from x", "d_pm_per_V": {"d32": -52.8, "d11": 41.5, "d13": -35.2, "d31": 17.5, "d12": -16.4, "d33": 9.83}, "refractive_indices_for_light_polarised": {"at θ = 48° from z and φ = 0° from x": 2.79, "at θ = 42° from z and φ = 180° from x": 2.815, "along b": 2.851}, "miller_ratio_pm_per_V": 0.13}, "ground_state": {"method": "r²SCAN+rVV10", "program": "dft", "energy_above_hull_meV_per_atom": 10, "magnetic_order": "none"}, "notes_on_the_results": {"notes": ["Miller's ratio is the powder's d over the cube of the mean linear susceptibility. The run bounds its own numerical error at 0.15 pm/V in an entry of d.", "The remaining notes are on the crystal's structure and ground state.", "At its size, the gap in r²SCAN+rVV10 is typically 20 to 40% too narrow, by our tests, and can be under half the real one."]}, "run_times": {"this_property": ["r²SCAN DFPT Raman tensors and χ⁽²⁾ with their ground state (7 atoms, 144 k-points, 726-point k-mesh for the density and further k-points of its own for the field's response): 10 min on 16 vCPUs (Intel Xeon)."]}}